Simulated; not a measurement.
{"formula": "Zn2Sn2As3N", "space_group": "C2", "property": "point defect", "of": {"defect": "interstitial H"}, "method": {"name": "r²SCAN supercell at one k-point, searched from several starting structures in PBEsol, relaxed in VASP, given its energies by single points in our DFT code, corrected for its size, and set against HSE06's band edges", "program": "VASP 6.6.1 for the supercells' structures, with our DFT code for their energies, our DFT code for the band edges and the permittivity, and pydefect 0.10.1 for the correction", "known_error": "Hydrogen's levels were 0.07 eV from measured ones on average in eight semiconductors; formation energies were 0.5 eV off for Schottky and Frenkel pairs, nearly all in halides, and a like calculation of neutral oxygen vacancies was 0.8 eV off; those tests had no host whose gap r²SCAN closes. All those tests but the oxygen vacancies' had VASP's energies for the supercells, and not our DFT code's. The cells weren't relaxed again in our DFT code, which would usually change the energies only slightly."}, "notes": ["Charges from +1 to −1 were calculated, in a supercell of 48 atoms whose images lie 10.5 Å apart. There, at one mean-value k-point, away from Γ, VASP relaxed eleven defect structures with PBEsol, and then, with r²SCAN, the best at each charge that the defect held. A relaxation stops, often at its first step in the second functional, once it is predicted to gain under 4 meV more in the first or 8 meV in the second, and that gain is counted. One that runs out of steps may have up to 50 meV left. The size correction (after Kumagai and Oba) uses a static permittivity of 16 to 21 by axis, from our DFT code's perturbation theory with r²SCAN. That functional gives this crystal next to no gap, so the permittivity is a rough one, from a coarse k-mesh that avoids the points of high symmetry.", "H₂ is taken as no richer than at 1000 K and 1 bar, and all else is at 0 K.", "The values leave out spin–orbit coupling."], "caution": "Some of these results are doubtful; see the notes after them.", "values": {"host_band_gap_eV": 0.28, "stable_charges": [1, 0], "transition_levels": [{"charges": "+1/0", "above_valence_band_eV": 0.28, "below_conduction_band_eV": 0.0, "kind": "shallow donor"}], "formation_energy_with_fermi_level_at_valence_band_top_eV": {"+1": 0.18, "0": 0.46}, "formation_energy_with_fermi_level_in_mid_gap_eV": 0.33, "growth_for_these_energies": {"favours_the_defect": "most", "chemical_potentials_from_elements_at_0_K_eV": {"H": -0.71}, "in_equilibrium_with": ["H₂ gas at 1000 K and 1 bar"]}}, "structure": {"cell": {"a": 12.356, "b": 5.621, "c": 5.576, "beta": 116.45}, "sites": [["Zn", "4c", 0.1066, 0, 0.8103], ["Sn", "4c", 0.1169, 0.4271, 0.3949], ["As", "2a", 0, 0.7284, 0], ["As", "4c", 0.2488, 0.7098, 0.7829], ["N", "2b", 0, 0.2142, 0.5]], "relaxed_in": "r²SCAN", "starting_structure": "a calculated one from the Open Quantum Materials Database"}, "ground_state": {"method": "r²SCAN", "program": "our DFT code", "energy_above_hull_meV_per_atom": 92, "magnetic_order": "none"}, "notes_on_the_results": {"notes": ["Aligned by the mean electrostatic potential, HSE06's valence-band top lies 0.20 eV below r²SCAN's, and its conduction-band bottom 0.08 eV above r²SCAN's, whose gap is 0.00 eV with the supercell's settings. Since its bands meet or nearly do, r²SCAN's edges needn't be the same states as HSE06's, so whatever rests on them is rough. Unless it is said below, a deep level stays put while those edges move, so its depth changes by that edge's shift.", "The formation energies and levels are from single points in our DFT code with r²SCAN, at the same k-point, on the structures that VASP relaxed: the perfect cell's and the defect's at charges of +1 and −1. The elements' energies are our DFT code's too, as the chemical potentials are. The structures, the spins, the orbitals that decide which states count and the band masses are VASP's. So are r²SCAN's own gap and band edges above.", "The level (+1/0) is shallow: no deeper state of its electron was found by a search that began in PBEsol, and a hydrogen-like model with a calculated band mass of 0.072 free-electron masses binds it by under 0.01 eV.", "At a charge of +1, it has 1 N at 1.03 Å, and one Zn atom has moved 1.0 Å away from it.", "With the Fermi level at the valence-band top, the formation energy is 2.62 eV at a charge of −1. By these runs that charge is never stable, and in a larger cell the defect may not keep it.", "Only its likeliest places were calculated, so a lower one may have been missed. With so narrow a gap in r²SCAN the bands are far from parabolic, so the band mass is rough, and so is a shallow level's depth. Only the nearest neighbours are listed, so longer bonds may be left out.", "The remaining notes are on the crystal's structure and ground state.", "The ground state's bands, in r²SCAN, touch or overlap only slightly, and that functional can close a real gap."]}, "run_times": {"this_property": ["Our DFT code, r²SCAN single point (8 atoms, 48 k-points): 9 s on 4 vCPUs (Intel Xeon Platinum 8488C).", "Our DFT code, HSE06 single point with band energies, 3 runs (8 atoms, 5×5×5 k-mesh): from 2.7 min (bands at 2 k-points) to 3.3 min (bands at 5 k-points) on 16 vCPUs (AMD EPYC), summing to 9.0 min.", "Our DFT code, r²SCAN single point with band energies (8 atoms, 135 k-points, bands at 4 k-points): 19 s on 4 vCPUs (Intel Xeon Platinum 8488C).", "Our DFT code, r²SCAN DFPT permittivity and Born charges with their ground state (8 atoms, 48 k-points): 7.2 min on 4 vCPUs (AMD EPYC).", "Our DFT code, r²SCAN DFPT Γ-point phonons with their ground state (8 atoms, 48 k-points): 38 min on 4 vCPUs (Intel Xeon 6975P-C).", "pydefect, finite-size charge corrections, 11 runs: 2 to 3 s each on 4 vCPUs, summing to 23 s.", "Our DFT code, r²SCAN single point, 3 runs (1 k-point): from 19 s to 43 s (both of those: 49 atoms, charged cell) on 4 vCPUs (Intel Xeon), summing to 91 s.", "Its runs, timed or not, include those on the perfect crystal, and any on an element, but not those behind its hull of competing phases."]}}